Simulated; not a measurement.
{"property": "capture of carriers at a defect's level", "host": "monoclinic HfO₂", "formula": "HfO2", "space_group": "P2_1/c", "defect": "Si on a site of Hf next to a vacancy of O", "symbol": "Si_Hf–v_O", "level": "(-2/-3)", "lies_on": "site 2 of O's 2 kinds (3 Hf at a mean 2.08 Å in the crystal)", "method": "Every value is calculated by DFT, and not measured, in our plane-wave PAW DFT code. Each is under its method's name: the screened hybrid HSE06; DD-r²SCAN, which is r²SCAN with a share of 1/ε∞ = 0.22 of unscreened exact exchange; the middle-range hybrid HISS; or plain r²SCAN, whose gap is too narrow. The cell has 144 sites, on r²SCAN's lattice, with one mean-value k-point and smooth cutoffs centred on 510 eV (HSE06 and HISS) and 540 eV (DD-r²SCAN and r²SCAN). Each charge's start came from a search of many sites, shapes and spins in r²SCAN and HSE06, on an earlier build. HSE06 relaxed those starts. To find two states that a downhill path joins, one charge's structure is then given the other charge and relaxed. Each method relaxed both states at those spins, and followed each along the line through the minima, with closed shells kept unpolarised. Lower electronic states were searched for at both minima's structures, and not at the other points. The points take a looser SCF tolerance than the default, which moved a test's energy by under 0.2 meV. Where the carrier leaves its orbital on the defect, the difference of the two curves is extended as a straight line. Levels have Kumagai and Oba's correction (Phys. Rev. B 89, 195205), and count from that method's own band edges. The ions beyond the cell are added, as a second vibration that a point charge displaces, to the relaxation energies, Huang–Rhys factors, light, barriers and cross-sections. Cross-sections follow Alkauskas, Yan and Van de Walle (Phys. Rev. B 90, 075202), on each method's anharmonic curves. All take HSE06's electron–phonon coupling with the bands within 26 meV of the edge, uncorrected for the cell's charge, and a point charge's Sommerfeld factor at HSE06's harmonic mean mass. That analysis is by our own code. There is no spin–orbit coupling, dispersion term, vibrational entropy or narrowing of the gap by vibrations.", "lab_check": {"result": "This kind missed most of the marks that were set before it was compared with measurements. Only its levels passed. The figures are HSE06's, mostly for Si, Ge and GaN, and no gate oxide or silicon nitride was checked.", "levels": "Passed in HSE06 and DD-r²SCAN, and missed in the other two. 55 of 57 were found, and missed by 0.13 eV on average (10% of the gap), and by up to 0.67. DD-r²SCAN's missed by 0.13, HISS's by 0.18 and r²SCAN's by 0.28. Differences within a host missed by 0.14 eV, which is 90% of their mean size, though those over 0.2 eV had the right sign in 93% of pairs. The only three in oxides (Ga₂O₃ and ZnO) were all about 0.4 eV too shallow (34 to 71% of their depth). HSE06's gaps of GaN and AlN are 8% too narrow, and the other hybrids' 5 to 16% too wide. Oxides' gaps may be further off.", "relaxation_energies": "Missed. 20 were too large by 0.17 eV on average (53% of the measured mean), as an offset and not a factor, and the other hybrids' were larger still. In GaN about 0.07 eV of that comes from how the measured ones are defined. Changes within a host were good to 28%, and those over 0.1 eV had the right sign in 96% of pairs. Ten phonon energies were 37% too low, largely as they leave out the ions beyond the cell.", "light": "Missed. All 16 energies were too low, by 0.45 eV on average (17%; DD-r²SCAN's missed by 12% and HISS's by 11%) and by up to 1.3 in ZnO, though changes over 0.2 eV within a host all had the right sign. Ten widths in GaN were within 11% on average, but their order was unreliable.", "cross_sections": "Missed badly. 30 of 44 got a value. The 16 that release under three times their relaxation energy were off by a median factor of 10, and by up to 10⁵. The other 14 were off by a median factor of about 6,000, and by up to 10¹⁰ or more, nearly all too low, as were all 7 at attractive centres.", "barriers": "Missed. The cross-sections' own had a value for only 11, which missed by 0.02 eV on average, or as much as their size. Of the 16 classical barriers on the curves, 8 were under 0.1 eV, and the rest were 0.12 to 2.3 eV. So a high barrier or a small cross-section here doesn't show that the real capture is slow."}, "known_error": "A random sample, of 69 levels of 25 defects, was repeated in HSE06 in a cell about twice as large, at one k-point. In gaps over 2 eV the levels moved by 0.3% of the gap on average, the relaxation energies by 1.5% of their mean and the barriers by 5% of theirs. In narrower gaps those were 1.3%, 7% and 27%, the last mostly in a few cases. Cross-sections typically moved under twofold, but at worst by over 10⁵ (in Ge). By the later, fuller set of those repeats, about one in nine distances between the minima, and one in seven Huang–Rhys factors, moved by 10% or more. Searching 26 crossings in all coordinates changed their barriers by about 20% of their mean, and lowered 5 by over 0.1 eV. In a small cell, VASP's HSE06 repeated 172 sums of the two relaxation energies to 0.3% of their mean in the wider gaps, and to 0.5% in the narrower. In one more it ended in another electronic state, and was 55% higher. A barrier that rests on an extended curve is rough. Searching 61 defects again, with three times the random moves, found a lower state at 7 of their 183 stable charges (4%).", "definitions": "Q is the mass-weighted distance along the straight line from the higher charge's minimum (x = 0) to the lower's (x = 1). A charge's relaxation energy is its energy at the other's structure above its own minimum. Its phonon energy is from the cell's curvature along Q about that minimum, and its Huang–Rhys factor counts the phonons in its relaxation. A barrier on the curves is the least classical energy at which the two states meet, with the carrier at its band's edge. Tunnelling or a crossing off the line can make a real activation energy far lower, and a repulsive centre's field adds to it. Marcus's is (released − λ)²/4λ, for the mean relaxation energy λ, where the two are within twofold. A capture is inverted if it releases more than the final charge's relaxation energy. Light's energies are vertical ones, between the level and that band's edge. They're given where they lie in the gap and both charges keep the carrier on the defect, and don't show that it glows. A width is at half height, for a Gaussian. It takes one vibration along the line for all those in the cell, and so is narrower than they would give wherever soft and stiff ones both take part. A cross-section is for direct capture by many phonons alone, into one final structure, and is the coefficient over √(3kT/m), with the density-of-states mass. It leaves out capture through excited or hydrogen-like states, other vibrations, Auger capture and light, so a real one can be far larger. The carrier is taken to be in its band, though many oxides trap holes by themselves. A host's atom between the sites, with an empty site beside it, has sometimes just swung aside by about 1 Å, with its bonds whole. A small v is a vacancy.", "notes_with_values_in_HSE06_unless_they_name_another_method": ["In this host HSE06 traps a hole with no defect, about 0.11 eV from its band's edge. So a defect binds one only by as much as its level is deeper than that.", "Some of these results are doubtful; see the notes after them."], "band_gap_eV": {"HSE06": 5.72, "DD-r²SCAN": 6.58, "HISS": 6.58, "r²SCAN": 4.59}, "level_above_valence_band_eV": {"HSE06": 4.96, "DD-r²SCAN": 5.37, "HISS": 5.61, "r²SCAN": 4.07}, "distance_between_the_minima_u½Å": {"HSE06": 4.55, "DD-r²SCAN": 4.62, "HISS": 4.59, "r²SCAN": 4.55}, "longest_move_of_an_atom_Å": {"HSE06": 0.49, "DD-r²SCAN": 0.5, "HISS": 0.5, "r²SCAN": 0.48}, "part_of_each_relaxation_energy_from_ions_beyond_the_cell_eV": 0.28, "states": [{"charge": -2, "net_spin_μB": 0, "structure_in_HSE06": "One Si lies between the sites, with 2 O at 1.67 to 1.88 Å and 2 Hf at 2.63 to 2.74 Å. A 7-fold site of Hf is empty, 1.97 Å from the Si. A 3-fold site of O is empty, 1.18 Å from the Si. The two empty sites are 2.05 Å apart.", "relaxation_energy_eV": {"HSE06": 1.21, "DD-r²SCAN": 1.23, "HISS": 1.26, "r²SCAN": 1.09}, "phonon_energy_meV": {"HSE06": 38, "DD-r²SCAN": 39, "HISS": 39, "r²SCAN": 35}, "Huang_Rhys_factor": {"HSE06": 28.0, "DD-r²SCAN": 28.0, "HISS": 29.0, "r²SCAN": 26.0}}, {"charge": -3, "net_spin_μB": 1, "structure_in_HSE06": "One Si lies between the sites, with 1 O at 1.68 Å and 2 Hf at 2.60 to 2.74 Å. A 7-fold site of Hf is empty, 1.71 Å from the Si. A 3-fold site of O is empty, 1.06 Å from the Si. The two empty sites are 2.05 Å apart.", "relaxation_is_a_rough_one_from_an_extended_curve_in": "HSE06, DD-r²SCAN, HISS and r²SCAN", "relaxation_energy_eV": {"HSE06": 1.53, "DD-r²SCAN": 1.67, "HISS": 1.71, "r²SCAN": 1.46}, "phonon_energy_meV": {"HSE06": 32, "DD-r²SCAN": 33, "HISS": 33, "r²SCAN": 31}, "Huang_Rhys_factor": {"HSE06": 43.0, "DD-r²SCAN": 46.0, "HISS": 46.0, "r²SCAN": 41.0}}], "electron_capture": {"reaction": "Si_Hf–v_O(-2) + e⁻ → Si_Hf–v_O(-3)", "centre": "repulsive", "energy_released_eV": {"HSE06": 0.76, "DD-r²SCAN": 1.21, "HISS": 0.97, "r²SCAN": 0.51}, "barrier_rests_on_an_extended_curve_in": "DD-r²SCAN", "barrier_on_the_curves_eV": {"DD-r²SCAN": 0.07}, "Marcus's_barrier_eV": {"HSE06": 0.07, "DD-r²SCAN": 0.01, "HISS": 0.05, "r²SCAN": 0.11}, "absorbed_light_that_frees_the_carrier_eV": {"HSE06": 1.97, "DD-r²SCAN": 2.44, "HISS": 2.23, "r²SCAN": 1.6}, "direct_multiphonon_cross_section_at_300_K_cm²": {"HSE06": 9.4e-21, "DD-r²SCAN": 6.6e-19, "HISS": 2.3e-20, "r²SCAN": 6e-22}, "its_range_among_the_hybrids_in_decades": 1.8, "in_HSE06": {"coupling_eV_per_u½Å": 0.023, "coupling_taken_at": "Si_Hf–v_O(-3)", "Sommerfeld_factor_at_300_K": 0.00016, "coefficient_at_300_K_cm³_per_s": 8.8e-14, "cross_section_cm²": {"150 K": 1.6e-23, "450 K": 1.6e-19}, "its_activation_energy_near_300_K_eV": 0.2}}, "hole_capture": {"reaction": "Si_Hf–v_O(-3) + h⁺ → Si_Hf–v_O(-2)", "centre": "attractive", "energy_released_eV": {"HSE06": 4.96, "DD-r²SCAN": 5.37, "HISS": 5.61, "r²SCAN": 4.07}, "barrier_on_the_curves_eV": {"HSE06": "over 2.5", "DD-r²SCAN": "over 2.5", "HISS": "over 2.5", "r²SCAN": "over 2.5"}, "Marcus's_barrier_eV": {"HSE06": 2.35, "DD-r²SCAN": "over 2.5", "HISS": "over 2.5", "r²SCAN": 1.54}, "emitted_light_eV": {"HSE06": 3.75, "DD-r²SCAN": 4.14, "HISS": 4.35, "r²SCAN": 2.98}, "its_width_at_0_K_eV": {"HSE06": 0.42, "DD-r²SCAN": 0.42, "HISS": 0.43, "r²SCAN": 0.41}, "doubts_on_the_cross_section": "In HSE06 the capture releases over three times its relaxation energy, where one vibration gives far too little, and other routes usually take over. An attractive centre often captures much faster through its hydrogen-like states.", "direct_multiphonon_cross_section_at_300_K_cm²": {"HSE06": "under 1e-24", "DD-r²SCAN": "under 1e-24", "HISS": "under 1e-24", "r²SCAN": "under 1e-24"}, "in_HSE06": {"coupling_eV_per_u½Å": 0.016, "coupling_taken_at": "Si_Hf–v_O(-3)", "Sommerfeld_factor_at_300_K": 45.0}}, "agreement_between_methods": {"the_level_lies": {"in the gap's upper half": "HSE06, DD-r²SCAN, HISS and r²SCAN"}, "the_lower_barrier_on_the_curves_is": {"the electron's": "HSE06, DD-r²SCAN, HISS and r²SCAN"}, "the_electron's_capture_is": {"not inverted": "HSE06, DD-r²SCAN, HISS and r²SCAN"}, "the_hole's_capture_is": {"inverted": "HSE06, DD-r²SCAN, HISS and r²SCAN"}, "range_of_λ_among_the_hybrids_as_percent_of_its_mean": 8}, "atoms_in_HSE06": {"orbital_that_takes_the_carrier": "By Löwdin's projections at x = 0.4 and one k-point, which can make like atoms differ, it has 35% on Si1 (mostly p), 21% on Hf1 (mostly d), 8% on Hf2 (mostly d) and 6% on O2 (mostly p), and 4% on the half of the atoms that is furthest from the defect.", "bonds_and_near_distances_that_change_most_Å_from_-2_to_-3": ["O2–Si1 1.879 → 2.789", "O2–Hf3 2.766 → 2.199", "Hf1–Si1 2.743 → 2.598", "Hf5–O12 2.336 → 2.226", "Hf2–Si1 2.630 → 2.738", "Hf2–Hf1 3.650 → 3.554", "O11–Hf4 2.127 → 2.043"], "columns": "atom | place at x = 0, in Å from the defect's middle | move to x = 1, in Å | moments at x = 0 and 1, in μB | Bader charges likewise", "nearest_atoms": ["Si1 | 0.73 0.33 -0.25 | -0.32 -0.23 -0.17 | 0.00 0.43 | 0.79 0.20", "O1 | 0.05 1.77 -0.75 | 0.03 -0.04 0.03 | 0.00 0.03 | -1.54 -1.55", "O2 | 2.01 1.30 0.73 | 0.32 0.25 0.26 | 0.00 0.04 | -1.53 -1.42", "Hf1 | 1.71 -2.21 -0.54 | -0.02 0.06 -0.01 | 0.00 0.11 | 2.60 2.48", "Hf2 | 1.09 -0.05 2.33 | 0.05 0.04 -0.11 | 0.00 0.10 | 2.53 2.54", "O3 | -1.91 -1.20 -1.57 | -0.03 -0.02 -0.02 | 0.00 0.04 | -1.36 -1.36", "O4 | 2.68 -1.17 1.13 | 0.07 0.00 0.03 | 0.00 0.03 | -1.43 -1.44", "O5 | -0.54 0.98 2.23 | 0.05 0.06 -0.10 | 0.00 0.00 | -1.30 -1.30", "O6 | -2.43 -1.32 1.25 | -0.01 0.01 0.00 | 0.00 0.00 | -1.34 -1.35", "O7 | -2.97 1.62 1.13 | 0.00 0.00 -0.01 | 0.00 0.00 | -1.36 -1.37", "O8 | -2.46 1.53 -1.78 | 0.01 0.00 0.01 | 0.00 0.00 | -1.36 -1.36", "O9 | -0.08 -3.19 -0.67 | 0.01 -0.04 -0.05 | 0.00 0.02 | -1.37 -1.38", "O10 | 1.03 -1.77 -2.52 | 0.07 -0.09 -0.11 | 0.00 0.02 | -1.37 -1.37", "O11 | 4.49 1.03 1.82 | 0.12 -0.01 0.05 | 0.00 0.00 | -1.38 -1.37", "O12 | 2.80 3.89 1.17 | 0.02 0.13 0.01 | 0.00 0.00 | -1.43 -1.41", "Hf3 | 3.51 2.57 2.68 | -0.04 -0.04 -0.08 | 0.00 0.01 | 2.76 2.76", "Hf4 | 6.31 -0.04 2.12 | 0.03 -0.01 0.01 | 0.00 0.00 | 2.77 2.76", "Hf5 | 3.91 5.58 -0.01 | -0.01 -0.01 0.00 | 0.00 0.00 | 2.75 2.75"]}, "curves_in_HSE06": {"columns": "x | Q in u½Å | the cell's energy in eV above its own minimum, of Si_Hf–v_O(-2) | of Si_Hf–v_O(-3). Brackets mark a point that the curve leaves out, as one charge's electrons are changing their state there or before it, and a dash one that wasn't obtained.", "points": ["-0.53 | -2.40 | 2.697 | –", "-0.44 | -1.98 | 1.464 | –", "-0.32 | -1.46 | 0.610 | –", "-0.28 | -1.29 | 0.437 | (1.622)", "0.00 | 0.00 | 0.000 | (1.142)", "0.20 | 0.91 | 0.085 | 0.921", "0.40 | 1.82 | 0.247 | 0.621", "0.60 | 2.73 | 0.431 | 0.316", "0.80 | 3.64 | 0.643 | 0.089", "1.00 | 4.55 | 0.922 | 0.000", "1.26 | 5.72 | 1.480 | 0.188", "1.45 | 6.59 | 2.146 | 0.640", "1.64 | 7.45 | 3.126 | 1.448", "1.81 | 8.25 | 4.473 | 2.660"]}, "host_crystal": {"primitive_cell_Å": ["5.1136 0.0000 -0.0068", "0.0000 5.1816 0.0000", "-0.8647 0.0000 5.2237"], "supercell_matrix": [[-1, 2, -1], [1, 2, 1], [2, -1, -1]], "nearest_image_Å": 12.4, "means_over_directions_in_r²SCAN": {"optical_permittivity": 4.55, "static_permittivity": 17.6, "mean_longitudinal_optical_phonon_meV": 83}, "masses_of_one_band_and_valley_in_HSE06": {"electron": {"density_of_states": 1.6, "harmonic_mean": 1.3}, "hole": {"density_of_states": 3.1, "harmonic_mean": 2.7}}}, "notes_on_the_results": {"notes_with_values_in_HSE06_unless_they_name_another_method": ["This Si_Hf–v_O(-2) lies 0.43 eV above the lowest that was found at that charge, and so is metastable. The level between the two charges' lowest states is at 5.39 eV from the valence band's edge.", "In Si_Hf–v_O(-2), Si has left its site.", "At the other charge's structure Si_Hf–v_O(-2) has a lower electronic state than the one whose values are given: by 0.07 eV in DD-r²SCAN (net spin 0 μB).", "In Si_Hf–v_O(-3), Si has left its site.", "Si_Hf–v_O(-3) is never the lowest charge (a negative U), by at least 0.14 eV: -2 and -4 are equal at 5.24 eV from the valence band's edge."]}, "run_times": ["HSE06 relaxation and search for lower electronic states in our DFT code, 4 runs (143 atoms): 34 to 45 s each on one H100.", "HSE06 in our DFT code: both charges' relaxations, the points of both curves, and the searches for lower electronic states (143 atoms): 298 s on one H100.", "HSE06 relaxation of the perfect supercell, and band edges in the primitive cell, in our DFT code (144 atoms): 19 s on one H200.", "HSE06 electron–phonon couplings with the band edges in our DFT code (143 atoms): 114 s on one H100.", "DD-r²SCAN in our DFT code: both charges' relaxations, the points of both curves, and the searches for lower electronic states (143 atoms): 354 s on one H100.", "DD-r²SCAN relaxation of the perfect supercell, and band edges in the primitive cell, in our DFT code (144 atoms): 17 s on one H200.", "HISS in our DFT code: both charges' relaxations, the points of both curves, and the searches for lower electronic states (143 atoms): 427 s on one H100.", "HISS relaxation of the perfect supercell, and band edges in the primitive cell, in our DFT code (144 atoms): 49 s on one H200.", "r²SCAN in our DFT code: both charges' relaxations, the points of both curves, and the searches for lower electronic states (143 atoms): 1,699 s on 32 vCPUs (AMD EPYC 9755).", "r²SCAN relaxation of the perfect supercell, and band edges in the primitive cell, in our DFT code (144 atoms): 20 s on 32 vCPUs (AMD EPYC)."]}